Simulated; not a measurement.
{"formula": "Sr3AsN", "space_group": "Pnma", "property": "infrared spectrum", "method": {"name": "r²SCAN+rVV10, from the harmonic vibrations at Γ and the Born charges, with the response to a field in r²SCAN", "program": "our DFT code", "known_error": "In our tests of r²SCAN on 200 measured infrared and Raman lines of 41 crystals, half of the frequencies were within 1.6% and nine in ten within 7%, soft ones worst, but no intensity was compared with a measurement."}, "notes": ["By symmetry, the optical modes are 7Ag + 5B1g + 7B2g + 5B3g, seen in Raman spectra alone; 9B1u + 7B2u + 9B3u, seen in infrared spectra alone; and 8Au, seen in neither.", "Only a few kinds of bond are examined in naming a mode's motion, so it may also stretch others.", "The lines are at their harmonic, transverse frequencies. Stability away from Γ wasn't calculated. Intensities are areas, averaged over directions and for a mole of the formula as it's written. A relative one has the largest as 100, and is null where symmetry forbids the line. Brackets give the direction of the field that is absorbed. Only the main shares of the kinetic energy are given.", "The remaining notes are on the crystal's structure and ground state.", "The gap in r²SCAN+rVV10 is typically 20 to 30% too narrow, by our tests."], "caution": "Some of these results are doubtful; see the notes after them.", "values": {"infrared_active_lines": 25, "strongest_line_cm-1": 265, "its_intensity_km_per_mol": 1071, "total_intensity_km_per_mol": 4077, "highest_polar_longitudinal_frequency_cm-1": 432, "lines": [{"frequency_cm-1": 47, "symmetry": "Ag", "relative_intensity": null, "raman_active": true, "kinetic_energy": "Sr 97%"}, {"frequency_cm-1": 51, "symmetry": "B2g", "relative_intensity": null, "raman_active": true, "kinetic_energy": "Sr 99%"}, {"frequency_cm-1": 54, "symmetry": "Au", "relative_intensity": null, "raman_active": false, "kinetic_energy": "Sr 85%"}, {"frequency_cm-1": 56, "symmetry": "B1g", "relative_intensity": null, "raman_active": true, "kinetic_energy": "Sr 95%"}, {"frequency_cm-1": 58, "symmetry": "Ag", "relative_intensity": null, "raman_active": true, "kinetic_energy": "Sr 72%, As 28%"}, {"frequency_cm-1": 62, "symmetry": "B2u (∥ b)", "relative_intensity": 3, "raman_active": false, "kinetic_energy": "Sr 91%"}, {"frequency_cm-1": 69, "symmetry": "Au", "relative_intensity": null, "raman_active": false, "kinetic_energy": "Sr 74%, As 26%"}, {"frequency_cm-1": 70, "symmetry": "B1u (∥ c)", "relative_intensity": 3, "raman_active": false, "kinetic_energy": "Sr 63%, As 36%"}, {"frequency_cm-1": 71, "symmetry": "B3u (∥ a)", "relative_intensity": 1, "raman_active": false, "kinetic_energy": "Sr 77%, As 22%"}, {"frequency_cm-1": 82, "symmetry": "B2g", "relative_intensity": null, "raman_active": true, "kinetic_energy": "As 61%, Sr 39%"}, {"frequency_cm-1": 83, "symmetry": "Ag", "relative_intensity": null, "raman_active": true, "kinetic_energy": "Sr 83%, As 17%"}, {"frequency_cm-1": 84, "symmetry": "B1u (∥ c)", "relative_intensity": 2, "raman_active": false, "kinetic_energy": "Sr 90%"}, {"frequency_cm-1": 87, "symmetry": "B1g", "relative_intensity": null, "raman_active": true, "kinetic_energy": "Sr 81%, As 19%"}, {"frequency_cm-1": 88, "symmetry": "B3u (∥ a)", "relative_intensity": 11, "raman_active": false, "kinetic_energy": "Sr 62%, As 37%"}, {"frequency_cm-1": 89, "symmetry": "B3g", "relative_intensity": null, "raman_active": true, "kinetic_energy": "Sr 88%"}, {"frequency_cm-1": 98, "symmetry": "B1u (∥ c)", "relative_intensity": 2, "raman_active": false, "kinetic_energy": "Sr 73%, As 27%"}, {"frequency_cm-1": 109, "symmetry": "B3u (∥ a)", "relative_intensity": 1, "raman_active": false, "kinetic_energy": "Sr 66%, As 32%"}, {"frequency_cm-1": 111, "symmetry": "B2g", "relative_intensity": null, "raman_active": true, "kinetic_energy": "Sr 54%, As 46%"}, {"frequency_cm-1": 111, "symmetry": "Ag", "relative_intensity": null, "raman_active": true, "kinetic_energy": "As 64%, Sr 36%"}, {"frequency_cm-1": 112, "symmetry": "B2u (∥ b)", "relative_intensity": 21, "raman_active": false, "kinetic_energy": "As 67%, Sr 33%"}, {"frequency_cm-1": 117, "symmetry": "B3u (∥ a)", "relative_intensity": 9, "raman_active": false, "kinetic_energy": "Sr 61%, As 38%"}, {"frequency_cm-1": 117, "symmetry": "B1u (∥ c)", "relative_intensity": 11, "raman_active": false, "kinetic_energy": "Sr 65%, As 35%"}, {"frequency_cm-1": 118, "symmetry": "B3g", "relative_intensity": null, "raman_active": true, "kinetic_energy": "As 87%"}, {"frequency_cm-1": 120, "symmetry": "Au", "relative_intensity": null, "raman_active": false, "kinetic_energy": "As 55%, Sr 44%"}, {"frequency_cm-1": 121, "symmetry": "B1g", "relative_intensity": null, "raman_active": true, "kinetic_energy": "Sr 99%"}, {"frequency_cm-1": 122, "symmetry": "B2g", "relative_intensity": null, "raman_active": true, "kinetic_energy": "As 70%, Sr 30%"}, {"frequency_cm-1": 123, "symmetry": "B3g", "relative_intensity": null, "raman_active": true, "kinetic_energy": "Sr 100%"}, {"frequency_cm-1": 123, "symmetry": "Ag", "relative_intensity": null, "raman_active": true, "kinetic_energy": "Sr 98%"}, {"frequency_cm-1": 127, "symmetry": "Ag", "relative_intensity": null, "raman_active": true, "kinetic_energy": "As 71%, Sr 29%"}, {"frequency_cm-1": 132, "symmetry": "B1g", "relative_intensity": null, "raman_active": true, "kinetic_energy": "As 53%, Sr 47%"}, {"frequency_cm-1": 136, "symmetry": "Au", "relative_intensity": null, "raman_active": false, "kinetic_energy": "Sr 96%"}, {"frequency_cm-1": 138, "symmetry": "B1u (∥ c)", "relative_intensity": 5, "raman_active": false, "kinetic_energy": "As 65%, Sr 35%"}, {"frequency_cm-1": 143, "symmetry": "B3g", "relative_intensity": null, "raman_active": true, "kinetic_energy": "Sr 99%"}, {"frequency_cm-1": 143, "symmetry": "B2g", "relative_intensity": null, "raman_active": true, "kinetic_energy": "Sr 87%"}, {"frequency_cm-1": 146, "symmetry": "B3u (∥ a)", "relative_intensity": 2, "raman_active": false, "kinetic_energy": "Sr 57%, As 41%"}, {"frequency_cm-1": 147, "symmetry": "Ag", "relative_intensity": null, "raman_active": true, "kinetic_energy": "Sr 85%"}, {"frequency_cm-1": 152, "symmetry": "B2u (∥ b)", "relative_intensity": 0, "raman_active": false, "kinetic_energy": "Sr 95%"}, {"frequency_cm-1": 159, "symmetry": "Au", "relative_intensity": null, "raman_active": false, "kinetic_energy": "Sr 94%"}, {"frequency_cm-1": 164, "symmetry": "B3u (∥ a)", "relative_intensity": 0, "raman_active": false, "kinetic_energy": "Sr 94%"}, {"frequency_cm-1": 165, "symmetry": "B2g", "relative_intensity": null, "raman_active": true, "kinetic_energy": "Sr 93%"}, {"frequency_cm-1": 166, "symmetry": "B2u (∥ b)", "relative_intensity": 0, "raman_active": false, "kinetic_energy": "Sr 99%"}, {"frequency_cm-1": 170, "symmetry": "B1u (∥ c)", "relative_intensity": 0, "raman_active": false, "kinetic_energy": "Sr 95%"}, {"frequency_cm-1": 184, "symmetry": "B1g", "relative_intensity": null, "raman_active": true, "kinetic_energy": "Sr 79%, As 21%"}, {"frequency_cm-1": 204, "symmetry": "B2g", "relative_intensity": null, "raman_active": true, "kinetic_energy": "Sr 100%"}, {"frequency_cm-1": 220, "symmetry": "B3g", "relative_intensity": null, "raman_active": true, "kinetic_energy": "Sr 100%"}, {"frequency_cm-1": 263, "symmetry": "B1u (∥ c)", "relative_intensity": 93, "raman_active": false, "kinetic_energy": "N 96%", "motion": "stretches Sr–N"}, {"frequency_cm-1": 265, "symmetry": "B3u (∥ a)", "relative_intensity": 100, "raman_active": false, "kinetic_energy": "N 95%", "motion": "stretches Sr–N"}, {"frequency_cm-1": 267, "symmetry": "B2u (∥ b)", "relative_intensity": 54, "raman_active": false, "kinetic_energy": "N 96%", "motion": "stretches Sr–N"}, {"frequency_cm-1": 274, "symmetry": "Au", "relative_intensity": null, "raman_active": false, "kinetic_energy": "N 97%", "motion": "stretches Sr–N"}, {"frequency_cm-1": 285, "symmetry": "B2u (∥ b)", "relative_intensity": 45, "raman_active": false, "kinetic_energy": "N 96%", "motion": "stretches Sr–N"}, {"frequency_cm-1": 292, "symmetry": "Au", "relative_intensity": null, "raman_active": false, "kinetic_energy": "N 96%", "motion": "stretches Sr–N"}, {"frequency_cm-1": 378, "symmetry": "B1u (∥ c)", "relative_intensity": 4, "raman_active": false, "kinetic_energy": "N 98%", "motion": "stretches Sr–N"}, {"frequency_cm-1": 382, "symmetry": "B3u (∥ a)", "relative_intensity": 3, "raman_active": false, "kinetic_energy": "N 98%", "motion": "stretches Sr–N"}, {"frequency_cm-1": 392, "symmetry": "Au", "relative_intensity": null, "raman_active": false, "kinetic_energy": "N 100%", "motion": "stretches Sr–N"}, {"frequency_cm-1": 394, "symmetry": "B2u (∥ b)", "relative_intensity": 4, "raman_active": false, "kinetic_energy": "N 100%", "motion": "stretches Sr–N"}, {"frequency_cm-1": 403, "symmetry": "B1u (∥ c)", "relative_intensity": 2, "raman_active": false, "kinetic_energy": "N 100%", "motion": "stretches Sr–N"}, {"frequency_cm-1": 431, "symmetry": "B3u (∥ a)", "relative_intensity": 0, "raman_active": false, "kinetic_energy": "N 97%", "motion": "stretches Sr–N"}]}, "structure": {"cell": {"a": 7.204, "b": 10.139, "c": 7.126}, "sites": [["Sr", "4c", 0.0159, 0.25, 0.0636], ["Sr", "8d", 0.21, 0.0336, 0.7096], ["As", "4c", 0.4642, 0.25, 0.9929], ["N", "4a", 0, 0, 0]], "relaxed_in": "r²SCAN+rVV10", "starting_structure": "a calculated one from the Open Quantum Materials Database"}, "ground_state": {"method": "r²SCAN+rVV10", "program": "our DFT code", "energy_above_hull_meV_per_atom": 0, "magnetic_order": "none"}, "notes_on_the_results": {"notes": ["The second strongest line, at 263 cm⁻¹, is 93% as strong as the strongest, so a small error could make them change places.", "The Born charges, as means over directions and each element's atoms, are 2.31 for Sr, −3.04 for As and −3.89 for N.", "The remaining notes are on the crystal's structure and ground state.", "An estimate puts this formula's other structure higher. It rests on a stored DFT result in VASP's r²SCAN+rVV10, shifted by a fit to the scale of our DFT code's r²SCAN+rVV10. Only the shift depends on a structure that a learned potential relaxed."]}, "run_times": {"this_property": ["Our DFT code, r²SCAN+rVV10 finite-difference Γ-point phonons with their ground state (20 atoms, 54 k-points): 4.6 min on 16 vCPUs (Intel Xeon).", "Our DFT code, r²SCAN DFPT permittivity and Born charges with their ground state (20 atoms, 54 k-points, further k-points of its own for the field's response): 53 s on 16 vCPUs (AMD EPYC).", "Together these used 87 vCPU-minutes."]}}